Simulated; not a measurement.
{"formula": "Na5AgBr6", "space_group": "C2/m", "property": "effective masses", "method": {"name": "r²SCAN+rVV10 without spin–orbit coupling or phonons, as the bare bands' conductivity masses, averaged over each edge's carriers at 300 K", "program": "The DFT code and BoltzTraP2 26.3.1", "known_error": "In our tests against HSE06 with spin–orbit coupling, r²SCAN's mean masses were 8% off for the electrons of 12 semiconductors and 13% off for the holes of nine, which were mostly too light."}, "notes": ["A carrier's mass is the harmonic mean over directions.", "The distance to the next band is the least at one k-point, among the states within 0.1 eV of the edge.", "Coordinates of k are in the reciprocal axes of the conventional cell.", "The remaining notes are on the crystal's structure and ground state.", "r²SCAN+rVV10 puts Cu's and Ag's filled d levels too high, so such a compound's gap is typically 1 to 2 eV too narrow, and can close."], "values": {"electron_mass_mₑ": 0.35, "electron_masses_by_direction_mₑ": {"at 3° from [101]": 0.33, "across that direction": 0.35}, "electron_density_of_states_mass_mₑ": 0.34, "effective_density_of_conduction_states_at_300_K_per_cm3": 5e+18, "conduction_bottom_at": "Γ", "distance_to_the_next_conduction_band_eV": 2.12, "hole_mass_mₑ": 2.5, "hole_masses_by_direction_mₑ": {"at 5° from [101]": 1.2, "along b": 3.0, "at 5° from [10−1]": 18}, "hole_density_of_states_mass_mₑ": 3.4, "effective_density_of_valence_states_at_300_K_per_cm3": 1.6e+20, "valence_top_at": "zone-boundary point k = (0, 1, 0)", "distance_to_the_next_valence_band_eV": 0.04}, "structure": {"cell": {"a": 7.186, "b": 12.45, "c": 7.185, "beta": 109.44}, "sites": [["Na", "2a", 0, 0, 0], ["Na", "4g", 0, 0.3338, 0], ["Na", "4h", 0, 0.1668, 0.5], ["Ag", "2d", 0, 0.5, 0.5], ["Br", "4i", 0.2525, 0, 0.747], ["Br", "8j", 0.248, 0.3349, 0.7486]], "relaxed_in": "r²SCAN+rVV10", "starting_structure": "a calculated one from the Alexandria database"}, "ground_state": {"method": "r²SCAN+rVV10", "program": "dft", "energy_above_hull_meV_per_atom": 7, "magnetic_order": "none"}, "run_times": {"this_property": ["r²SCAN+rVV10 single point with band energies, 6 runs (12 atoms, 36 k-points): from 5 s (bands at 63 k-points) to 21 s (bands at 320 k-points) on 16 vCPUs, summing to 85 s.", "BoltzTraP2, band interpolation and Boltzmann transport (12 atoms, 3 bands, 633 irreducible k-points): 30 s on 4 vCPUs (AMD EPYC).", "Together these used 25 vCPU-minutes."]}}